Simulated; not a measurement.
{"material": "amorphous SiO₂/largely crystalline HfO₂ with an oxide layer of 75% Al and 25% P", "family": "dipole layers between amorphous silica and largely crystalline hafnia", "design": {"dopant": "Al", "codopant": "P", "share": 25}, "added_cations_1e14_per_cm2": {"Al": 5.44, "P": 1.81}, "method": "Learned potentials made this structure. NEP89 quenched the two films, and PET-MAD relaxed them, and then, with every mass set to 25 u, melted the middle of the stack at 5000 K, held it at 3200 K for 4.5 ps, cooled it to 1400 K in 9 ps and then to 100 K, and relaxed it. r²SCAN at 500 eV (PAW, Γ point, dipole correction) then relaxed it for up to 12 steps, towards 0.12 eV/Å. Atoms tagged 0 stayed where the potentials put them, and those tagged 2 moved as one body. The undoped stacks' and crystalline oxides' values were calculated beforehand in the DFT code, with the same PAW files. A threshold shift is the vacuum step of a blank, which is the same stack with a layer of HfO₂, less this stack's. In trials with P alone, no chain of bonds joined the silica to the hafnia in 3 of 16 cells. The shift of such a cell is that of two separate faces with the oxide between them, and not of a bonded gate stack.", "check_against_measurements": "This method missed its check: for six elements, differences between mean shifts were 0.32 V off, where 0.25 was allowed and predicting no change gives 0.44. That supports a large change's direction, and not its size. The other quantities are unchecked. Measured with Al alone, in other stacks: +40 mV for each 10¹⁴/cm² (Suarez-Segovia et al., IEEE Electron Device Letters), and +0.12 V for 0.56 nm of its oxide (Zheng et al., IEEE Transactions on Electron Devices, 2022). No measured shift was compared for P.", "limits": "There is no silicon channel, gate metal or fixed charge, and the layer was put at the interface by hand. The potentials have no explicit long-range electrostatics. PET-MAD's energies favour large dipoles more than r²SCAN's do, so it probably exaggerates differences between layers. The slab's free faces can set its gap. The melt's height is fixed by an assumed volume for each oxide, which the added thickness mostly repeats.", "note": "This is one small glass. Its step scatters from glass to glass by 0.6 to 1.2 V, depending on the layer, so only the mean of many is a prediction. A state's shares are as the DFT code divides it among the atoms, and another division would give other shares.", "zero_of_the_shifts": "The blank only adds HfO₂ to HfO₂, which should shift nothing, yet its vacuum step lies 0.26 ± 0.05 V from that of the stack with no layer, for an unknown cause. So the zero of these shifts is unsure by about that much, and those from the blank were mostly more negative than the measured ones.", "threshold_shift_of_all_cells_V": {"mean": 0.041, "standard_error": 0.094, "cells": 127, "mean_from_the_stack_with_no_layer": 0.302}, "r2SCAN": {"vacuum_step_hafnia_less_silica_eV": -2.622, "slab_gap_eV": 3.622, "highest_filled_state_shares": {"O": 0.95, "Si": 0.03, "Hf": 0.0, "P": 0.0, "Al": 0.02}, "lowest_empty_state_shares": {"O": 0.4, "Si": 0.0, "Hf": 0.59, "P": 0.0, "Al": 0.0}, "threshold_shift_V": 1.121, "largest_force_left_eV_per_angstrom": 0.071, "dopants": {"Al": {"effective_coordination_number": 4.01, "oxygen_bond_angstrom": 1.768, "share_of_its_oxygens_on_Si": 0.5, "share_of_its_oxygens_on_Hf": 0.45}, "P": {"effective_coordination_number": 3.95, "oxygen_bond_angstrom": 1.531, "share_of_its_oxygens_on_Si": 0.12, "share_of_its_oxygens_on_Hf": 0.62}}, "Si_O_Si_bridges": 42, "oxygens_on_one_Si": 12, "O_O_bonds": 0}, "structure_from_the_learned_potentials": {"cell_angstrom": [10.5, 10.5, 29.0], "elements": "O Si O O O O Si O O O Si O O O Si O O Si O Si O Si O O O Si O Si Si O Si Si O O O O Si O O O O O Si O O O O O Si Si Si Si O O O O O O O O Si O O Si Si Si O O Si O Si O O Hf O Hf Hf Hf Hf O Hf O Hf Hf O O Hf O Hf O Hf O Hf O O Hf O O O Hf O Hf O O O O O O O O O O Hf O O O O O O O O O O O Hf Hf Hf O Hf O O Hf O O O O Hf O Hf O Hf O O O O O O P O O O O O Al Al Al O O Al Al O O P Al O O", "tags": "0101000010011010010001010111010000100011110111101101010110111110100100111122112212211212121122221111122122211221212221111222122111121211122221211111111111111111111111", "positions_angstrom": [[2.121, 7.28, 5.246], [6.71, 8.908, 9.924], [10.264, 1.556, 7.981], [6.227, 2.87, 13.754], [2.691, 8.242, 7.735], [8.355, 8.876, 6.801], [4.831, 10.38, 6.13], [0.05, 10.174, 6.02], [7.313, 0.687, 12.686], [6.27, 8.581, 8.368], [0.687, 0.964, 6.757], [3.237, 8.006, 11.843], [1.29, 2.427, 9.969], [10.127, 7.461, 5.617], [2.274, 6.845, 11.269], [0.096, 8.623, 8.033], [5.405, 4.219, 6.396], [5.852, 4.728, 9.879], [1.073, 3.748, 7.586], [0.381, 2.865, 8.74], [3.674, 9.359, 5.551], [8.5, 3.758, 10.304], [3.021, 3.514, 5.723], [7.753, 7.744, 10.481], [0.8, 4.905, 5.262], [4.987, 3.804, 14.248], [8.6, 5.121, 11.219], [6.875, 1.414, 14.029], [0.868, 6.426, 5.83], [6.138, 5.819, 11.043], [1.425, 3.586, 6.011], [3.498, 0.993, 8.352], [4.831, 1.484, 5.656], [4.603, 10.494, 7.722], [7.355, 10.412, 10.093], [6.742, 6.724, 6.639], [9.913, 8.779, 6.571], [4.023, 2.496, 7.954], [3.294, 0.858, 9.941], [2.912, 2.799, 11.893], [9.495, 10.347, 11.515], [10.166, 0.68, 14.071], [6.857, 8.356, 6.883], [4.834, 3.677, 10.538], [1.246, 6.466, 12.462], [9.743, 3.828, 9.314], [7.158, 3.911, 9.419], [1.055, 6.288, 7.448], [3.742, 4.165, 11.62], [0.891, 7.237, 13.844], [1.317, 7.613, 8.338], [7.591, 6.422, 11.437], [0.813, 2.128, 5.608], [0.464, 8.721, 13.496], [2.126, 0.716, 7.5], [5.614, 0.545, 14.688], [4.029, 10.472, 12.601], [6.137, 9.443, 5.887], [8.445, 2.294, 11.018], [1.502, 7.321, 9.916], [4.514, 8.965, 12.209], [1.542, 0.625, 11.988], [2.994, 5.424, 10.949], [5.452, 5.758, 7.009], [8.183, 0.686, 11.271], [3.242, 7.932, 6.218], [4.287, 6.706, 6.402], [5.395, 8.917, 10.852], [4.372, 2.923, 6.411], [5.309, 5.519, 8.616], [2.253, 1.603, 10.974], [5.335, 8.44, 13.498], [4.231, 1.989, 19.948], [7.225, 4.664, 16.691], [2.575, 3.395, 21.733], [4.326, 4.809, 22.219], [10.201, 4.872, 16.081], [9.412, 3.388, 19.543], [4.325, 10.056, 22.232], [6.08, 5.921, 21.938], [6.436, 6.487, 19.863], [9.574, 3.391, 21.737], [0.825, 4.806, 22.219], [1.477, 5.682, 18.591], [2.26, 1.211, 17.751], [2.575, 0.669, 21.936], [10.052, 8.125, 19.78], [4.324, 8.682, 23.704], [0.507, 0.087, 18.135], [7.821, 3.433, 23.691], [4.461, 4.802, 17.941], [6.265, 6.086, 17.861], [9.576, 2.14, 23.321], [2.575, 8.643, 21.749], [4.322, 3.437, 23.69], [0.826, 10.054, 22.232], [2.81, 0.626, 15.327], [7.724, 4.876, 20.142], [8.199, 7.402, 19.448], [2.386, 2.549, 16.122], [8.346, 4.508, 14.991], [7.827, 4.807, 22.222], [0.825, 6.241, 23.75], [10.163, 6.279, 14.476], [4.326, 0.998, 23.749], [6.072, 3.396, 21.735], [6.073, 8.644, 21.749], [0.374, 1.937, 19.227], [6.224, 3.478, 18.103], [0.826, 0.996, 23.751], [0.828, 3.435, 23.689], [4.057, 8.832, 15.954], [2.576, 7.388, 23.328], [2.83, 4.168, 19.002], [7.831, 6.24, 23.752], [9.575, 0.664, 21.941], [6.078, 0.669, 21.938], [1.418, 4.21, 16.797], [0.595, 4.483, 20.055], [6.966, 9.111, 16.012], [1.154, 7.112, 19.85], [9.577, 5.919, 21.934], [9.574, 8.64, 21.747], [4.325, 6.242, 23.748], [6.194, 2.371, 19.782], [7.824, 10.054, 22.234], [6.076, 2.144, 23.319], [8.986, 4.004, 17.564], [2.378, 2.477, 19.79], [8.116, 2.056, 20.009], [3.916, 3.163, 16.982], [2.576, 2.145, 23.318], [5.984, 8.482, 18.709], [2.574, 5.921, 21.934], [3.751, 2.712, 14.458], [10.491, 6.292, 17.465], [7.754, 8.124, 17.43], [7.826, 0.995, 23.754], [9.577, 7.387, 23.328], [0.826, 8.682, 23.704], [6.077, 7.39, 23.33], [3.168, 6.403, 17.52], [7.821, 8.681, 23.705], [9.493, 9.095, 18.01], [4.416, 4.678, 13.026], [8.057, 6.604, 16.133], [0.573, 9.878, 20.015], [9.705, 1.522, 15.206], [6.507, 0.331, 19.342], [0.014, 2.844, 15.198], [8.136, 1.685, 15.087], [4.696, 10.487, 17.765], [1.98, 7.084, 15.013], [8.397, 6.194, 14.386], [5.541, 9.185, 15.036], [0.241, 10.233, 12.684], [1.885, 9.16, 17.29], [4.324, 9.74, 20.119], [3.925, 0.952, 13.998], [2.73, 7.748, 16.397], [9.968, 0.898, 16.576], [4.814, 5.26, 19.938], [5.337, 9.89, 19.013], [3.234, 10.256, 16.832], [7.707, 6.809, 12.987], [5.479, 4.649, 15.559]]}, "structure_after_r2SCAN": {"cell_angstrom": [10.5, 10.5, 29.0], "elements": "O Si O O O O Si O O O Si O O O Si O O Si O Si O Si O O O Si O Si Si O Si Si O O O O Si O O O O O Si O O O O O Si Si Si Si O O O O O O O O Si O O Si Si Si O O Si O Si O O Hf O Hf Hf Hf Hf O Hf O Hf Hf O O Hf O Hf O Hf O Hf O O Hf O O O Hf O Hf O O O O O O O O O O Hf O O O O O O O O O O O Hf Hf Hf O Hf O O Hf O O O O Hf O Hf O Hf O O O O O O P O O O O O Al Al Al O O Al Al O O P Al O O", "tags": "0101000010011010010001010111010000100011110111101101010110111110100100111122112212211212121122221111122122211221212221111222122111121211122221211111111111111111111111", "positions_angstrom": [[2.121, 7.28, 5.246], [6.703, 8.868, 9.914], [10.264, 1.556, 7.981], [6.099, 2.803, 13.663], [2.691, 8.242, 7.735], [8.355, 8.876, 6.801], [4.831, 10.38, 6.13], [0.05, 10.174, 6.02], [7.268, 0.632, 12.652], [6.27, 8.581, 8.368], [0.687, 0.964, 6.757], [3.2, 7.89, 11.825], [1.262, 2.402, 9.98], [10.127, 7.461, 5.617], [2.206, 6.771, 11.24], [0.096, 8.623, 8.033], [5.405, 4.219, 6.396], [5.845, 4.701, 9.862], [1.073, 3.748, 7.586], [0.381, 2.865, 8.74], [3.674, 9.359, 5.551], [8.49, 3.724, 10.302], [3.021, 3.514, 5.723], [7.755, 7.698, 10.433], [0.8, 4.905, 5.262], [4.852, 3.717, 14.169], [8.58, 5.075, 11.238], [6.747, 1.35, 13.961], [0.868, 6.426, 5.83], [6.128, 5.776, 11.041], [1.425, 3.586, 6.011], [3.498, 0.993, 8.352], [4.831, 1.484, 5.656], [4.603, 10.494, 7.722], [7.316, 10.377, 10.091], [6.742, 6.724, 6.639], [9.913, 8.779, 6.571], [4.023, 2.496, 7.954], [3.26, 0.82, 9.936], [2.912, 2.735, 11.859], [9.474, 10.307, 11.483], [9.98, 0.565, 14.054], [6.857, 8.356, 6.883], [4.814, 3.654, 10.506], [1.154, 6.395, 12.416], [9.742, 3.819, 9.326], [7.153, 3.889, 9.411], [1.055, 6.288, 7.448], [3.69, 4.12, 11.556], [0.828, 7.166, 13.803], [1.317, 7.613, 8.338], [7.583, 6.392, 11.403], [0.813, 2.128, 5.608], [0.462, 8.674, 13.479], [2.126, 0.716, 7.5], [5.482, 0.486, 14.604], [3.984, 10.37, 12.498], [6.137, 9.443, 5.887], [8.424, 2.255, 11.008], [1.456, 7.311, 9.913], [4.475, 8.859, 12.147], [1.503, 0.626, 12.042], [2.896, 5.345, 10.888], [5.452, 5.758, 7.009], [8.159, 0.649, 11.251], [3.242, 7.932, 6.218], [4.287, 6.706, 6.402], [5.372, 8.81, 10.811], [4.372, 2.923, 6.411], [5.309, 5.519, 8.616], [2.215, 1.553, 10.963], [5.291, 8.348, 13.441], [4.098, 1.801, 19.811], [7.129, 4.512, 16.563], [2.459, 3.155, 21.584], [4.209, 4.569, 22.07], [10.119, 4.788, 16.014], [9.297, 3.185, 19.397], [4.209, 9.816, 22.083], [5.964, 5.681, 21.789], [6.309, 6.285, 19.738], [9.458, 3.151, 21.588], [0.709, 4.566, 22.07], [1.412, 5.549, 18.523], [2.082, 1.06, 17.59], [2.459, 0.429, 21.787], [9.927, 7.891, 19.606], [4.208, 8.442, 23.555], [0.361, -0.106, 18.01], [7.705, 3.194, 23.542], [4.354, 4.605, 17.795], [6.151, 5.895, 17.766], [9.46, 1.9, 23.171], [2.458, 8.403, 21.6], [4.206, 3.197, 23.54], [0.71, 9.815, 22.083], [2.677, 0.514, 15.182], [7.63, 4.702, 20.0], [8.017, 7.291, 19.363], [2.257, 2.43, 15.994], [8.271, 4.438, 14.879], [7.711, 4.567, 22.073], [0.709, 6.001, 23.6], [10.078, 6.252, 14.461], [4.21, 0.758, 23.6], [5.956, 3.157, 21.586], [5.957, 8.404, 21.6], [0.243, 1.726, 19.122], [6.122, 3.295, 17.953], [0.71, 0.757, 23.601], [0.712, 3.195, 23.54], [3.954, 8.732, 15.846], [2.46, 7.148, 23.179], [2.706, 3.991, 18.849], [7.715, 6.001, 23.603], [9.459, 0.424, 21.792], [5.961, 0.429, 21.789], [1.383, 4.176, 16.607], [0.499, 4.253, 19.919], [6.863, 9.054, 15.928], [1.034, 6.895, 19.844], [9.46, 5.679, 21.785], [9.457, 8.4, 21.598], [4.209, 6.002, 23.599], [6.057, 2.168, 19.604], [7.708, 9.814, 22.085], [5.96, 1.905, 23.17], [8.884, 3.871, 17.448], [2.248, 2.303, 19.619], [7.976, 1.878, 19.87], [3.8, 2.934, 16.9], [2.46, 1.905, 23.169], [5.786, 8.309, 18.52], [2.458, 5.681, 21.784], [3.621, 2.625, 14.363], [10.342, 6.142, 17.501], [7.586, 8.011, 17.327], [7.71, 0.756, 23.605], [9.461, 7.147, 23.179], [0.71, 8.442, 23.555], [5.961, 7.15, 23.18], [3.092, 6.277, 17.451], [7.705, 8.441, 23.556], [9.372, 8.896, 17.864], [4.318, 4.649, 12.98], [7.905, 6.488, 16.054], [0.436, 9.643, 19.872], [9.527, 1.407, 15.19], [6.374, 0.129, 19.183], [-0.123, 2.703, 15.22], [7.97, 1.646, 15.059], [4.518, 10.38, 17.658], [1.93, 6.93, 14.948], [8.318, 6.136, 14.323], [5.44, 9.131, 14.954], [0.19, 10.187, 12.677], [1.768, 9.004, 17.167], [4.192, 9.549, 19.985], [3.788, 0.866, 13.861], [2.676, 7.613, 16.32], [9.72, 0.747, 16.551], [4.709, 4.999, 19.812], [5.176, 9.718, 18.858], [3.08, 10.143, 16.688], [7.685, 6.826, 12.94], [5.318, 4.523, 15.512]]}, "run_times": ["melt and quench of 2 cells with the learned potential PET-MAD, 64 runs (166 atoms): 2,057 to 5,194 s each on 4 vCPUs (AMD EPYC, Intel Xeon).", "r²SCAN relaxation, 127 runs (166 atoms): 99 to 726 s each on 16 vCPUs (AMD EPYC, Intel Xeon).", "HSE06 single point, 4 runs (166 atoms): 439 to 823 s each on 16 vCPUs (AMD EPYC, Intel Xeon)."]}